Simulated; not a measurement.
{"formula": "Sc2Ni", "space_group": "Fd-3m", "property": "phonon-limited electrical resistivity", "method": {"name": "An attempt at harmonic phonons and their coupling to the electrons by linear response in r²SCAN, without spin–orbit coupling, and then at the Boltzmann equation, whose result our own script scales to the converged plasma energy", "program": "dft"}, "notes": ["The DFT code relaxed the crystal again in r²SCAN, where its volume is the same. Linear response gave its harmonic phonons and their coupling to the electrons, on a mesh that stands for a supercell 12 Å wide. The electrons' smearing of 0.4 eV, with which the phonons were calculated, can hide a weak charge-density wave. For the sums over the Fermi surface, the phonons and their coupling were interpolated onto a much denser mesh.", "The remaining notes are on the crystal's structure and ground state.", "A real form can lie above another if it is made at high pressure or temperature. DFT can also misrank two forms, as r²SCAN puts rutile above anatase, and hcp Co above bcc."], "caution": "Some of these results are doubtful; see the notes after them.", "structure": {"origin_choice": 2, "cell": {"a": 12.063}, "sites": [["Sc", "16c", 0, 0, 0], ["Sc", "48f", 0.4389, 0.125, 0.125], ["Ni", "32e", 0.2097, 0.2097, 0.2097]], "relaxed_in": "r²SCAN", "starting_structure": "a calculated one from the Materials Project"}, "values": {"resistivity_300K_microohm_cm": null}, "ground_state": {"method": "r²SCAN", "program": "dft", "energy_above_hull_meV_per_atom": 16, "magnetic_order": "none"}, "notes_on_the_results": {"notes": ["No value is given. It is a semimetal or a poor metal, with a plasma energy of 1.2 eV in r²SCAN, whose few carriers depend too much on the functional and the mesh.", "The run's numbers follow all the same. They may be far off.", "By the Boltzmann equation, phonons give a perfect crystal 562 μΩ cm at 300 K.", "Carriers, in r²SCAN: a plasma energy of 1.23 eV, 1.22 states per eV per atom at the Fermi level, and a root mean square speed of 0.09 × 10⁶ m/s. The density of states is averaged over much less than 0.1 eV, and a mean over that range differs from it.", "Scattering: λ = 0.97, and λ_tr = 1.13 with each collision counted by how much it turns the current. Half of λ_tr comes from phonons under 8.2 meV. The lifetime, by Drude's formula, is 5.75 fs.", "In μΩ cm, the resistivity is 1207 λ_tr over the square of the plasma energy in eV, times 0.98 for how fully 300 K excites the phonons, and times 0.64 for the rest: the current favours the states that scatter least, and the bands change within kT of the Fermi level. With only the temperature and the phonons' excitation changed, as in Ziman's formula, it rises by 0.347% per K at 300 K, and falls to 116 μΩ cm at 77 K, where that formula errs high. Half of the resistivity at 77 K comes from phonons under 5.1 meV.", "The mean free path, weighted by the current, is 0.999 nm. That is so short that a real crystal's resistivity would begin to saturate, below this value. A square wire 8 nm wide along an edge of the cubic cell would have 603 μΩ cm, if its walls scatter every electron diffusely. Wires in other directions may differ: in our two tests on cubic metals, they gave up to 7% more in NiAl, and about twice as much in ReO₃.", "By Drude's formula, the resistivity is scaled from the plasma energy on the Fermi surface's mesh to the converged one. The mean free path isn't scaled, and its change with the mesh isn't given. With an eighth of the points on the mesh for the Fermi surface, the resistivity comes out within 1%, and the wire's differs by 1%. The full mesh's density of states is within 3% of the converged one. The phonons' own mesh wasn't refined. At q = (0.5, 0.5, 0.5) in the reciprocal axes of the cell that is given, where a distortion would double the primitive cell, the phonons are merely interpolated, so an instability there could be missed. Plainly interpolated, some phonons would be imaginary, and only their correction on a finer mesh of k-points makes them real, so λ is rougher than usual.", "The Fermi level lies on a narrow peak, where the density of states is 52% above its mean over about 0.2 eV either way. The smeared phonons don't feel that peak, and scattering would wash it out, so λ may be too high. Spin fluctuations are left out, and if they are strong here they would add to the resistivity.", "The remaining notes are on the crystal's structure and ground state.", "The crystal lies 16 meV per atom above another structure of this formula, one built by analogy with a form of Sc₂Pt, in space group Pnma."], "on_the_method": {"known_error": "In our tests it gave 0.35 to 1.6 times the measured resistivities of 37 compounds, and typically 0.85 times. Those runs had passed the checks that this one failed."}}, "run_times": {"this_property": ["r²SCAN single point, 2 runs (24 atoms): 18 s (3×3×3 k-mesh) and 41 s (6×6×6 k-mesh) on 4 vCPUs (Intel Xeon).", "r²SCAN relaxation (24 atoms, 5×5×5 k-mesh, 3 steps): 6 s on 16 vCPUs (AMD EPYC).", "r²SCAN DFPT electron–phonon coupling with its ground state, Boltzmann resistivity and Eliashberg equations (24 atoms, 108 k-points, 4-point q-mesh, 2,048-point fine k- and q-mesh): 94 min on 60 vCPUs (Intel Xeon).", "Together these used 94 vCPU-hours."]}}